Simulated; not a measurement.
{"formula": "KMgF3", "space_group": "Pm-3m", "property": "a first look at the phonon spectrum and its stability", "method": {"name": "harmonic phonons in a learned potential, starting from the crystal as relaxed in r²SCAN", "program": "the learned potential PET-OMAD", "settings": {"potential": "PET-OMAD"}, "run_in": "PET-OMAD", "by_quantity": ["standard entropy: PET-OMAD, harmonic, on a structure that the potential relaxed and DFT didn't, at 298 K", "heat capacity: PET-OMAD, harmonic, at constant volume, on a structure that the potential relaxed and DFT didn't, at 298 K", "highest phonon at Γ without LO–TO splitting: PET-OMAD, harmonic, on a structure that the potential relaxed and DFT didn't"], "in_general": "The potential, and not DFT, relaxes the crystal. Force constants come from moving each atom in a supercell. A potential has no electric fields or spins, so the LO–TO splitting is missing. In PET-MAD, 14 of 217 non-magnetic crystals known at room temperature have imaginary modes, and nine in ten of the stable ones' entropies lie within 8% of measured ones (CRC Handbook; Robie and Hemingway, 1995). The potential gives the forces, and no DFT is run. Our own scripts relax the crystal, and find the force constants and frequencies at the calculated wavevectors. phonopy interpolates, and the scripts sum over its modes."}, "notes": ["Dispersion: every mode's frequency in cm⁻¹ along three lines from Γ, in the reciprocal axes of the conventional cell, up to the wave that doubles the primitive cell. A point with * is interpolated."], "values": {"has_no_imaginary_phonon_by_a_learned_potential": true, "lowest_optical_phonon_at_Γ_(negative_if_imaginary)_by_a_learned_potential_in_cm⁻¹": 140, "highest_phonon_at_Γ_without_the_LO_shift_by_a_learned_potential_in_cm⁻¹": 470, "lowest_phonon_among_the_waves_that_double_the_cell_(negative_if_imaginary)_by_a_learned_potential_in_cm⁻¹": 82, "most_imaginary_phonon_(negative_or_0_if_there_is_none)_by_a_learned_potential_in_cm⁻¹": 0, "top_of_the_phonon_spectrum_by_a_learned_potential_in_cm⁻¹": 541, "mean_phonon_frequency_by_a_learned_potential_in_cm⁻¹": 252, "ratio_of_the_lowest_phonon_gap's_upper_edge_to_its_lower_(1_if_there_is_no_gap)_by_a_learned_potential": 1, "zero-point_energy_by_a_learned_potential_in_meV_per_atom": 46.9, "vibrational_entropy_at_298_K_by_a_learned_potential_in_J/(K·mol_of_atoms)": 25.3, "harmonic_heat_capacity_at_298_K_by_a_learned_potential_in_J/(K·mol_of_atoms)": 21.6}, "structure": {"cell": {"a": 3.981}, "sites": [["K", "1a", 0, 0, 0], ["Mg", "1b", 0.5, 0.5, 0.5], ["F", "3c", 0, 0.5, 0.5]], "relaxed_in": "r²SCAN", "starting_structure": "a measured one from the Crystallography Open Database"}, "notes_on_the_results": {"notes": ["Harmonic phonons in the learned potential PET-OMAD, which learned PBEsol, from moving each atom in a supercell at least 13 Å across. The potential itself relaxed the crystal, to 12.72 Å³ per atom, and every value here is for that structure, which DFT didn't relax. The potential has no electric fields, so a polar insulator's LO–TO splitting is missing, and the top of its spectrum may be too low.", "Stability: no mode is imaginary at the wavevectors that were calculated, and the interpolation finds none between them, though it can miss a weak instability to a uniform strain.", "At Γ the optical modes are at 140 (×3), 178 (×3), 278 (×3) and 470 (×3) cm⁻¹. The whole spectrum's top is 541 cm⁻¹.", "On the zone's boundary, where a wave doubles the cell, the lowest mode at each point is 82 cm⁻¹ at R, 85 cm⁻¹ at M and 114 cm⁻¹ at X. The softest has 100% of its kinetic energy on F. F moves furthest.", "The spectrum has no gap wider than 6 cm⁻¹.", "The mean frequency is 252 cm⁻¹. By element it is 129 for K, 345 for Mg and 262 for F. At 298 K the root-mean-square displacement along one axis is 0.115 Å for K, 0.076 Å for Mg and 0.110 Å for F.", "The zero-point energy is 46.9 meV per atom, and the vibrational free energy, with it, is 10 meV per atom at 298 K, −97 at 600 K and −296 at 1000 K. At 298 K the entropy is 25.3 and the heat capacity at constant volume 21.6 J/(K·mol of atoms), which is 87% of 3R. These leave out anharmonicity, thermal expansion and any part of the electrons or spins.", "Along (ζ, 0, 0), ζ = 0: 0 (×3), 140 (×3), 178 (×3), 278 (×3), 470 (×3); ζ = 1/8*: 40 (×2), 68, 142 (×2), 159, 180 (×3), 278 (×2), 304, 470 (×2), 478; ζ = 1/4*: 72 (×2), 120, 144 (×2), 183, 185 (×2), 191, 273 (×2), 349, 470 (×2), 493; ζ = 3/8*: 96 (×2), 136 (×2), 152, 186, 192 (×2), 215, 264 (×2), 393, 469 (×2), 485; ζ = 1/2: 114 (×2), 123 (×2), 163, 187, 197 (×2), 222, 257 (×2), 441, 448, 468 (×2).", "Along (ζ, ζ, 0), ζ = 0: as above; ζ = 1/8*: 55, 58, 90, 143, 146, 166, 174, 181, 189, 276, 291, 315, 460, 470, 496; ζ = 1/4: 96, 98, 136, 143, 144, 170, 185, 189, 228, 260, 321, 358, 432, 468, 531; ζ = 3/8*: 104, 111, 125, 134, 167, 186, 195, 196, 234, 271, 348, 385, 407, 466, 508; ζ = 1/2: 85, 112, 128 (×2), 197 (×2), 198 (×2), 215, 287, 351, 404 (×2), 466, 473.", "Along (ζ, ζ, ζ), ζ = 0: as above; ζ = 1/8*: 68 (×2), 106, 147 (×2), 168, 168, 191 (×2), 289 (×2), 323, 460 (×2), 511; ζ = 1/4*: 107 (×2), 133, 139, 144 (×2), 216, 226 (×2), 308 (×2), 356, 432 (×2), 539; ζ = 3/8*: 101, 107 (×2), 130 (×2), 131, 259 (×2), 264, 332 (×2), 370, 400 (×2), 505; ζ = 1/2: 82 (×3), 133 (×3), 269 (×3), 350 (×2), 386 (×3), 497."]}, "run_times": {"this_calculation": ["The learned potential PET-OMAD, relaxation, and finite-displacement phonons in a supercell (160 atoms, 30 displacements): 17 s on 4 vCPUs (Intel Xeon).", "phonopy, phonon spectrum and thermal properties from given force constants (5 atoms): 2 s on 4 vCPUs (AMD EPYC).", "phonopy, phonon dispersion from given force constants (5 atoms): 2 s on 4 vCPUs (AMD EPYC).", "Together these used 84 vCPU-seconds."]}}